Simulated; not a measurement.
{"material": "amorphous P₀.₈Hf₀.₂O₁.₇₅N₀.₄₄ on GaN", "family": "amorphous insulators on GaN and silicon carbide", "design": {"channel": "GaN", "host": "P", "guest": "Hf", "share": 0.2, "nitrogen": 0.2}, "what": "one cell of amorphous P₀.₈Hf₀.₂O₁.₇₅N₀.₄₄", "formula": "Hf7N16O60P28", "method": "Quenched from the melt with the learned potential PET-MAD, which also gave the vibrations, and relaxed with its cell in r²SCAN (our DFT code). The gap with vibrations is from one snapshot, so its difference from the gap at rest is noisy. A gap is at Γ. It passes over one filled level for every 20 anions, and up to as many empty ones that are spread over fewer than ten atoms. The optical permittivity is from r²SCAN in VASP.", "check_against_measurements": {"summary": "Barriers for holes were compared with 18 photoemission values from three groups, mostly of simple oxides on GaN. A change of insulator within one group's values was 0.63 eV off, against 1.03 eV for predicting no change, but among the metal oxides alone it was hardly better than predicting no change. Barriers for electrons failed the same check (1.6 eV off, no better than no change), and oxynitrides, the interface's own dipole and the other properties are unchecked.", "properties": {"barrier for holes": {"bar": "missed, with an error in a change of 0.63 eV, where 0.5 was allowed and predicting no change gives 1.03", "least_change_taken_as_resolved": "0.65 eV"}}, "failed": {"barrier for electrons": "an error in a change of 1.63 eV, against a bar of 0.50 and 1.60 for predicting no change"}}, "known_limit": "Against 12 measured cases on GaN and SiC, ten of this method's conduction edges were within about 0.8 eV, as often high as low. MgO's was about 3 eV too low, and that of an oxide of Al and Ti 1.5 eV too high. So a change in the barrier for electrons between insulators was no better than predicting none.", "caveats": ["By our own rule, a cell is partly crystallised if its cations' strongest Bragg peak is over half a perfect crystal's. Glassy ones have 0.15 to 0.4 of it, and some lie between.", "The hybrid's gaps of these glasses can miss those of real films by about 2 eV either way. Silica's is 9.9 eV against a measured 8.9 (Afanas'ev and Stesmans, 2000), and MgO's barriers on GaN are 2.3 eV for holes and 0.1 for electrons, against a measured 1.2 and 2.8 (Supardan and colleagues, 2019)."], "quench_ps": 14.4, "partly_crystallised": false, "density_g_cm3": 3.358, "optical_permittivity_zz": 2.692, "gap_ev": {"r2scan": 4.322, "hse06": 5.356, "dielectric_dependent_pbe0": 7.264, "dielectric_dependent_pbe0_with_vibrations": 7.156}, "cations": {"Hf": {"anions_around": 6.0, "median_bond_angstrom": 2.13}, "P": {"anions_around": 4.0, "median_bond_angstrom": 1.568}}, "largest_force_left_ev_angstrom": 0.041, "structure_from_learned_potential": {"lattice_angstrom": [[11.818, 0.0, 0.0], [0.0, 11.818, 0.0], [0.0, 0.0, 11.818]], "sites_fractional": [["O", 0.8733, 0.5684, 0.5739], ["O", 0.5478, 0.9743, 0.881], ["O", 0.9022, 0.88, 0.9096], ["P", 0.0001, 0.9035, 0.399], ["N", 0.3513, 0.3379, 0.0413], ["P", 0.4489, 0.058, 0.8844], ["P", 0.4682, 0.2647, 0.0489], ["O", 0.0636, 0.3618, 0.2129], ["O", 0.2488, 0.579, 0.7371], ["O", 0.353, 0.1458, 0.5777], ["O", 0.8937, 0.4136, 0.3358], ["O", 0.0549, 0.2582, 0.7917], ["N", 0.7492, 0.4584, 0.0454], ["N", 0.4146, 0.4226, 0.7497], ["O", 0.5317, 0.2623, 0.627], ["P", 0.9469, 0.5577, 0.8434], ["P", 0.4732, 0.1934, 0.5394], ["O", 0.0723, 0.3527, 0.4285], ["O", 0.0406, 0.8931, 0.0983], ["P", 0.4285, 0.6905, 0.4266], ["O", 0.1185, 0.547, 0.521], ["P", 0.9403, 0.9138, 0.1647], ["P", 0.8847, 0.0075, 0.8813], ["P", 0.3665, 0.539, 0.7795], ["O", 0.3436, 0.6309, 0.3284], ["N", 0.5416, 0.0964, 0.4877], ["O", 0.1147, 0.1427, 0.2028], ["O", 0.7504, 0.5614, 0.3313], ["P", 0.7632, 0.801, 0.6773], ["O", 0.3262, 0.5378, 0.1387], ["N", 0.7017, 0.9895, 0.3822], ["O", 0.3289, 0.8224, 0.8347], ["Hf", 0.2961, 0.7448, 0.6886], ["O", 0.6194, 0.167, 0.2869], ["N", 0.067, 0.81, 0.4548], ["O", 0.0147, 0.6669, 0.8467], ["P", 0.404, 0.5513, 0.2417], ["N", 0.8963, 0.7899, 0.6657], ["Hf", 0.6345, 0.6826, 0.3211], ["N", 0.1488, 0.9301, 0.8751], ["O", 0.3168, 0.9346, 0.6303], ["Hf", 0.02, 0.8299, 0.792], ["N", 0.8012, 0.6806, 0.0152], ["N", 0.4403, 0.179, 0.1486], ["O", 0.1345, 0.3632, 0.6289], ["P", 0.2627, 0.8831, 0.9305], ["P", 0.3174, 0.0535, 0.6712], ["P", 0.595, 0.0638, 0.3717], ["Hf", 0.1919, 0.2735, 0.1166], ["O", 0.7138, 0.8874, 0.5799], ["O", 0.472, 0.1784, 0.9271], ["O", 0.4884, 0.7866, 0.366], ["P", 0.3379, 0.3448, 0.3746], ["O", 0.9551, 0.2138, 0.3237], ["P", 0.7432, 0.7822, 0.0712], ["P", 0.9964, 0.3392, 0.3168], ["O", 0.686, 0.3213, 0.8675], ["O", 0.3479, 0.0061, 0.9438], ["O", 0.4292, 0.2792, 0.4392], ["O", 0.2696, 0.8301, 0.0415], ["O", 0.71, 0.681, 0.6429], ["O", 0.9544, 0.6161, 0.3788], ["O", 0.6869, 0.4784, 0.6432], ["O", 0.5205, 0.5863, 0.2133], ["P", 0.7584, 0.8982, 0.4551], ["Hf", 0.0998, 0.1014, 0.8622], ["O", 0.6681, 0.7572, 0.1741], ["O", 0.0312, 0.4671, 0.785], ["N", 0.5754, 0.3362, 0.0534], ["O", 0.2646, 0.2835, 0.295], ["O", 0.9388, 0.8561, 0.2849], ["O", 0.2135, 0.1034, 0.7224], ["O", 0.8208, 0.8843, 0.1188], ["Hf", 0.0057, 0.6881, 0.5486], ["P", 0.8377, 0.5556, 0.0566], ["O", 0.1769, 0.4366, 0.0348], ["O", 0.9233, 0.0464, 0.2], ["O", 0.9187, 0.3442, 0.6436], ["O", 0.5046, 0.014, 0.2814], ["O", 0.9403, 0.5179, 0.9688], ["O", 0.351, 0.7156, 0.5233], ["O", 0.1266, 0.7533, 0.6696], ["P", 0.8775, 0.553, 0.3005], ["O", 0.5871, 0.4925, 0.8938], ["N", 0.8279, 0.5581, 0.7878], ["P", 0.5462, 0.103, 0.1837], ["N", 0.754, 0.0345, 0.8778], ["P", 0.7814, 0.5653, 0.663], ["O", 0.9608, 0.0132, 0.769], ["O", 0.7474, 0.7789, 0.4068], ["O", 0.9515, 0.0899, 0.9564], ["O", 0.6183, 0.0553, 0.0956], ["O", 0.5221, 0.6031, 0.4446], ["P", 0.6552, 0.4059, 0.9676], ["P", 0.1421, 0.4249, 0.515], ["P", 0.6772, 0.9265, 0.8761], ["P", 0.3017, 0.4622, 0.0216], ["O", 0.1734, 0.1822, 0.9868], ["Hf", 0.5828, 0.3933, 0.7479], ["N", 0.9041, 0.5639, 0.1734], ["O", 0.3416, 0.5407, 0.9279], ["O", 0.4231, 0.0735, 0.7547], ["O", 0.4106, 0.4337, 0.3083], ["O", 0.8848, 0.9325, 0.4698], ["O", 0.2693, 0.4091, 0.4709], ["P", 0.0186, 0.3517, 0.7151], ["O", 0.4347, 0.6469, 0.7536], ["N", 0.6911, 0.8374, 0.7812], ["P", 0.0203, 0.1009, 0.2757], ["N", 0.0562, 0.0229, 0.3745], ["O", 0.666, 0.8535, 0.9903]]}, "structure_after_r2scan": {"lattice_angstrom": [[11.756, -0.07, -0.09], [-0.07, 11.704, -0.218], [-0.09, -0.218, 11.866]], "sites_fractional": [["O", 0.8647, 0.5674, 0.5688], ["O", 0.5455, 0.9708, 0.8744], ["O", 0.9015, 0.8868, 0.9114], ["P", 0.9899, 0.9133, 0.3994], ["N", 0.3698, 0.3475, 0.0292], ["P", 0.4498, 0.0575, 0.8846], ["P", 0.4754, 0.2653, 0.0481], ["O", 0.1081, 0.3602, 0.2258], ["O", 0.2501, 0.578, 0.7288], ["O", 0.3601, 0.1507, 0.5801], ["O", 0.9128, 0.4128, 0.3091], ["O", 0.0558, 0.2704, 0.7953], ["N", 0.7594, 0.4553, 0.0566], ["N", 0.4189, 0.4273, 0.7523], ["O", 0.5432, 0.2556, 0.6506], ["P", 0.9423, 0.5657, 0.8391], ["P", 0.4817, 0.2028, 0.551], ["O", 0.0704, 0.3527, 0.4343], ["O", 0.0352, 0.8584, 0.0942], ["P", 0.4396, 0.6872, 0.4293], ["O", 0.1171, 0.5515, 0.5265], ["P", 0.9423, 0.9003, 0.1611], ["P", 0.8833, 0.0152, 0.8886], ["P", 0.3658, 0.5433, 0.7812], ["O", 0.349, 0.6255, 0.3331], ["N", 0.5512, 0.114, 0.4849], ["O", 0.1355, 0.1303, 0.1977], ["O", 0.7622, 0.5555, 0.3177], ["P", 0.7588, 0.806, 0.6701], ["O", 0.3264, 0.5403, 0.1384], ["N", 0.6677, 0.9657, 0.3705], ["O", 0.3229, 0.8318, 0.8299], ["Hf", 0.2954, 0.7457, 0.686], ["O", 0.603, 0.1481, 0.2704], ["N", 0.0494, 0.8253, 0.4683], ["O", 0.008, 0.6778, 0.8479], ["P", 0.4024, 0.5418, 0.2444], ["N", 0.8919, 0.7952, 0.6604], ["Hf", 0.641, 0.6717, 0.3145], ["N", 0.1451, 0.9411, 0.8728], ["O", 0.3147, 0.9388, 0.6241], ["Hf", 0.0159, 0.8378, 0.7897], ["N", 0.7982, 0.6781, 0.0115], ["N", 0.4166, 0.1883, 0.1445], ["O", 0.1355, 0.3668, 0.6316], ["P", 0.2585, 0.8922, 0.928], ["P", 0.3172, 0.0588, 0.6691], ["P", 0.5763, 0.0592, 0.3675], ["Hf", 0.2273, 0.2591, 0.121], ["O", 0.7078, 0.8895, 0.573], ["O", 0.48, 0.1791, 0.9287], ["O", 0.4984, 0.7804, 0.3659], ["P", 0.342, 0.3396, 0.3936], ["O", 0.9707, 0.2147, 0.3021], ["P", 0.7377, 0.7792, 0.0687], ["P", 0.0183, 0.3393, 0.3096], ["O", 0.6952, 0.3213, 0.8745], ["O", 0.3469, 0.013, 0.944], ["O", 0.4444, 0.3075, 0.4699], ["O", 0.2659, 0.8386, 0.0363], ["O", 0.7033, 0.684, 0.6363], ["O", 0.9631, 0.6144, 0.3787], ["O", 0.6774, 0.4791, 0.6439], ["O", 0.5232, 0.5648, 0.2184], ["P", 0.7471, 0.8971, 0.4472], ["Hf", 0.0983, 0.1127, 0.8587], ["O", 0.6631, 0.7509, 0.1693], ["O", 0.0282, 0.4791, 0.7769], ["N", 0.5948, 0.3149, 0.0683], ["O", 0.2782, 0.2474, 0.3345], ["O", 0.9376, 0.8543, 0.2837], ["O", 0.2128, 0.1107, 0.7183], ["O", 0.8156, 0.883, 0.12], ["Hf", 0.9995, 0.6913, 0.5464], ["P", 0.8448, 0.5583, 0.0547], ["O", 0.183, 0.4209, 0.0351], ["O", 0.94, 0.0376, 0.1857], ["O", 0.9186, 0.3397, 0.6406], ["O", 0.4611, 0.0216, 0.2938], ["O", 0.9392, 0.5204, 0.9606], ["O", 0.3645, 0.7168, 0.5264], ["O", 0.1247, 0.7553, 0.671], ["P", 0.8905, 0.5534, 0.2905], ["O", 0.5805, 0.4789, 0.9214], ["N", 0.8219, 0.5645, 0.783], ["P", 0.5036, 0.0901, 0.1854], ["N", 0.7508, 0.0386, 0.8958], ["P", 0.7741, 0.568, 0.658], ["O", 0.9518, 0.0206, 0.7728], ["O", 0.7552, 0.7729, 0.4044], ["O", 0.9555, 0.1007, 0.9608], ["O", 0.549, 0.0195, 0.0932], ["O", 0.5321, 0.5986, 0.445], ["P", 0.6628, 0.3956, 0.9825], ["P", 0.143, 0.429, 0.5205], ["P", 0.6756, 0.9274, 0.8789], ["P", 0.3026, 0.4627, 0.0179], ["O", 0.1856, 0.1814, 0.9856], ["Hf", 0.5862, 0.3977, 0.7609], ["N", 0.9193, 0.5782, 0.1672], ["O", 0.3287, 0.546, 0.9264], ["O", 0.4216, 0.0755, 0.7571], ["O", 0.3927, 0.4207, 0.3028], ["O", 0.8683, 0.9547, 0.4544], ["O", 0.2699, 0.4179, 0.4773], ["P", 0.0186, 0.3568, 0.7131], ["O", 0.4336, 0.6539, 0.763], ["N", 0.6918, 0.8466, 0.7751], ["P", 0.0352, 0.0965, 0.2652], ["N", 0.0567, 0.0266, 0.3712], ["O", 0.6617, 0.848, 0.9855]]}, "run_times": ["r²SCAN and HSE06 on the channel's crystal in our DFT code (4 atoms): 11 s on 16 vCPUs (Intel Xeon).", "melt, quench and vibrations of the glass with PET-MAD, 6 runs (111 atoms): 1,717 to 2,786 s each on 4 vCPUs (AMD EPYC).", "r²SCAN relaxation of the glass in our DFT code, 4 runs (111 atoms): 376 to 580 s each on 16 vCPUs (AMD EPYC).", "levels of the glass in our DFT code, once with HSE06 and twice with dielectric-dependent PBE0, 4 runs (111 atoms): 298 to 375 s each on 16 vCPUs (AMD EPYC, Intel Xeon).", "r²SCAN relaxation of the glass in our DFT code, with no result, 2 runs: 558 to 807 s each on 16 vCPUs (AMD EPYC).", "melt and quench of the insulator on the channel with PET-MAD, 10 runs (291 atoms): 1,017 to 2,329 s each on 16 vCPUs (AMD EPYC).", "r²SCAN relaxation of the stack in our DFT code, 10 runs (381 atoms): 634 to 2,368 s each on 16 vCPUs (Intel Xeon)."]}